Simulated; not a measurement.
{"formula": "NaIO2F2", "space_group": "Cmcm", "property": "Seebeck coefficient against doping and temperature", "of": {"carriers": "holes"}, "method": {"name": "Boltzmann equation at a constant relaxation time, on r²SCAN's bands with spin–orbit coupling", "program": "The DFT code and BoltzTraP2 26.3.1", "known_error": "In our only tests with gaps over 1 eV in r²SCAN, on three oxides and TiCoSb, whose gaps reach 2.2 eV, it fell short of all 14 measured coefficients, typically by a third."}, "notes": ["BoltzTraP2 interpolated the bands from 484 k-points that symmetry leaves distinct, and misses further points near the edges by about 1 meV.", "Each mass is that of one parabolic band with as many holes and the same conductivity or Seebeck coefficient.", "While one sign of carrier conducts, the coefficient depends on how the relaxation time changes with energy, and not on its length. The second set of values has scattering in proportion to the density of states, which in doped crystals missed measurements by more, nearly always falling short, and sometimes had the wrong sign.", "Doping only moves the Fermi level in the static crystal's bands, which is crude at 10²¹ per cm³. Phonon drag and polarons are left out, and whether the crystal can be so doped or so heated isn't calculated.", "The remaining notes are on the crystal's structure and ground state.", "The gap of a halide in r²SCAN is typically 25 to 35% too narrow, by our tests."], "caution": "Some of these results are doubtful; see the notes after them.", "structure": {"cell": {"a": 6.965, "b": 7.29, "c": 7.343}, "sites": [["Na", "4a", 0, 0, 0], ["I", "4c", 0, 0.464, 0.25], ["O", "8f", 0, 0.3112, 0.0606], ["F", "8g", 0.2073, 0.9642, 0.25]], "relaxed_in": "r²SCAN", "starting_structure": "a measured one from the Crystallography Open Database"}, "values": {"net_doping_per_cm3": [1e+18, 1e+19, 1e+20, 1e+21], "seebeck_coefficient_microvolt_per_K": {"300 K": [804, 606, 408, 207], "600 K": [843, 644, 446, 245], "900 K": [862, 664, 465, 265]}, "seebeck_coefficient_with_scattering_by_density_of_states_microvolt_per_K": {"300 K": [807, 609, 411, 216], "600 K": [896, 697, 499, 303], "900 K": [922, 724, 525, 326]}, "seebeck_coefficient_by_axis_microvolt_per_K": {"a": {"300 K": [755, 556, 357, 154], "600 K": [787, 589, 390, 187], "900 K": [815, 617, 418, 218]}, "b": {"300 K": [784, 586, 388, 188], "600 K": [816, 619, 420, 218], "900 K": [861, 663, 464, 267]}, "c": {"300 K": [809, 610, 412, 211], "600 K": [846, 647, 448, 248], "900 K": [864, 665, 467, 266]}}, "conductivity_over_relaxation_time_1e18_per_ohm_m_s": {"300 K": [0.01, 0.1, 1.0, 10], "600 K": [0.0086, 0.086, 0.86, 8.4], "900 K": [0.0075, 0.075, 0.75, 7.4]}, "conductivity_over_relaxation_time_by_axis_1e18_per_ohm_m_s": {"a": {"300 K": [0.0022, 0.022, 0.21, 1.9], "600 K": [0.0012, 0.012, 0.12, 1.0], "900 K": [0.00081, 0.0081, 0.08, 0.74]}, "b": {"300 K": [0.00035, 0.0035, 0.034, 0.32], "600 K": [0.00024, 0.0024, 0.024, 0.23], "900 K": [0.0002, 0.002, 0.02, 0.19]}, "c": {"300 K": [0.028, 0.28, 2.8, 28], "600 K": [0.024, 0.24, 2.4, 24], "900 K": [0.022, 0.22, 2.2, 21]}}, "fermi_level_below_the_valence_band_top_eV": {"300 K": [-0.19, -0.13, -0.07, 0.0], "600 K": [-0.42, -0.3, -0.18, -0.05], "900 K": [-0.66, -0.48, -0.3, -0.11]}, "conductivity_mass_in_electron_masses": {"300 K": [2.8, 2.8, 2.8, 2.8], "600 K": [3.3, 3.3, 3.3, 3.4], "900 K": [3.7, 3.7, 3.7, 3.8]}, "seebeck_mass_in_electron_masses": {"300 K": [11, 11, 11, 10], "600 K": [7.5, 7.5, 7.4, 7.0], "900 K": [5.8, 5.8, 5.8, 5.5]}, "highest_power_factor_over_relaxation_time_1e10_W_per_m_K2_s": {"300 K": 43, "600 K": 50, "900 K": 51}, "doping_at_that_power_factor_per_cm3": {"300 K": 1e+21, "600 K": 1e+21, "900 K": 1e+21}, "seebeck_coefficient_at_that_power_factor_microvolt_per_K": {"300 K": 207, "600 K": 245, "900 K": 265}, "gap_of_these_bands_eV": 4.9}, "ground_state": {"method": "r²SCAN", "program": "dft", "energy_above_hull_meV_per_atom": 0, "magnetic_order": "none"}, "notes_on_the_results": {"notes": ["The bands have a gap of 4.90 eV, against a gap of 4.98 eV without spin–orbit coupling.", "Within 0.3 eV of their top, the valence bands have maxima at a point near k = (0.5, 0.5, 0.35) (2 valleys). Here k is in the reciprocal axes of the conventional cell. Valleys with a barrier of under 15 meV between them count as one.", "The values without an axis are for grains of all orientations side by side. It can conduct under 5% as well along a and along b as it does at best, so the coefficient there is of little use.", "The highest power factor is sought among the dopings of 10¹⁷ to 10²¹ per cm³ that give the coefficient the carriers' own sign, and leave the Fermi level within 0.5 eV of the gap. At 300, 600 and 900 K it is still rising at one of those limits."]}, "run_times": {"this_property": ["r²SCAN+SOC single point with band energies, 3 runs (12 atoms, 75 k-points): from 19 s (bands at 50 k-points) to 34 s (bands at 251 k-points) on 16 vCPUs (AMD EPYC), summing to 80 s.", "BoltzTraP2, band interpolation and Boltzmann transport (12 atoms, 12 bands, 484 irreducible k-points): 9 s on 4 vCPUs (AMD EPYC).", "BoltzTraP2, band interpolation and search for valleys (12 atoms, 12 bands, 484 irreducible k-points): 5 s on 4 vCPUs (AMD EPYC).", "Together these used 22 vCPU-minutes."]}}